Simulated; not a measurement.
{"formula": "Ti3Au2In3", "space_group": "P-62m", "property": "electric field gradients and quadrupole couplings", "method": {"name": "r²SCAN", "program": "dft", "known_error": "These runs use the DFT code's usual PAW data, as the ground state did."}, "notes": ["The gradients are for atoms at rest. Vzz is the tensor's principal value of largest size. A coupling is the size of eQVzz/h, for the isotope's tabulated quadrupole moment Q (Stone, IAEA, INDC(NDS)-0833, 2021).", "Spin–orbit coupling is left out, which can move the gradients at and beside Au and In. In our tests it moved some heavy elements' by next to nothing, and Bi's in Bi₂Se₃ by over half.", "The remaining notes are on the crystal's structure and ground state.", "r²SCAN can give a metal moments that are too large, or that the real one lacks, and can choose the wrong order."], "caution": "Some of these results are doubtful; see the notes after them.", "values": {"sites": {"Ti": {"Vzz_1e21_V_per_m2": 4.32, "asymmetry": 0.47, "isotope": "49Ti", "quadrupole_coupling_size_MHz": 25.8, "highest_NQR_line_MHz": 5.4}, "Au": {"Vzz_1e21_V_per_m2": -0.98, "asymmetry": 0.9, "Vzz_axis": "along c (towards a neighbouring Au)", "isotope": "197Au", "quadrupole_coupling_size_MHz": 13.0, "highest_NQR_line_MHz": 7.31}, "In": {"Vzz_1e21_V_per_m2": -10.6, "asymmetry": 0.4, "isotope": "115In", "quadrupole_coupling_size_MHz": 198, "highest_NQR_line_MHz": 32.6}}}, "structure": {"cell": {"a": 7.524, "c": 3.095}, "sites": [["Ti", "3f", 0.3934, 0, 0], ["Au", "2d", "1/3", "2/3", 0.5], ["In", "3g", 0.761, 0, 0.5]], "relaxed_in": "r²SCAN", "starting_structure": "a calculated one from the Alexandria database"}, "ground_state": {"method": "r²SCAN", "program": "dft", "energy_above_hull_meV_per_atom": 20, "magnetic_order": "ferrimagnetic", "kind_of_order_is_decided_in_this_method": false}, "notes_on_the_results": {"notes": ["By Löwdin's projections in the DFT code, Au's d orbitals hold 9.55 electrons, and dxy + dx²−y² − (dxz + dyz)/2 − dz² is −0.07, with z along the axis of Vzz. These counts move charge from anions to cations, so they compare only between sites with like neighbours, and to about 0.03 electron. A positive imbalance makes Vzz more positive, but uneven p orbitals, which aren't counted, often outweigh it.", "The gradient at Au is less sure than the known error says. Those of linear gold(I) were 11 to 38% too small, and those of square-planar gold(III) up to 1.9 mm/s off, most of all where the measured one is near zero.", "At Ti and In, a coarser mesh of k-points may change the gradient by up to a quarter, or by 0.04 × 10²¹ V/m² where it is small.", "The gradients are those of the magnetic state, whose order, uneven filling of the orbitals or slight distortion can give a site a gradient or an asymmetry that the structure's symmetry forbids. Where it makes a site's atoms differ, the largest is given. Vzz runs from +4.15 to +4.32 at Ti. An NQR line leaves out the hyperfine field of that order, which would split it.", "Where the asymmetry is near 1, Vzz's sign and axis say little.", "The remaining notes are on the crystal's structure and ground state.", "The magnetic order is undecided, since the lowest states are too close to rank with confidence.", "A non-collinear magnetic order, of which none was calculated, is likely to be lower."]}, "run_times": {"this_property": ["r²SCAN single point with electric field gradients (8 atoms, 3,146 k-points, spin-polarised): 2.7 min on 16 vCPUs (Intel Xeon).", "r²SCAN single point with electric field gradients on a coarser k-mesh as a check (8 atoms, 1,701 k-points, spin-polarised): 3.0 min on 16 vCPUs (Intel Xeon).", "r²SCAN single point (8 atoms, 768 k-points, spin-polarised): 1.9 min on 16 vCPUs (AMD EPYC).", "Together these used 2.0 vCPU-hours."]}}